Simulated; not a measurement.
{"formula": "Pt3In2", "space_group": "P6_3/mmc", "property": "Seebeck coefficient against doping and temperature", "of": {"carriers": "electrons"}, "method": {"name": "Boltzmann equation at a constant relaxation time, on r²SCAN's bands with spin–orbit coupling", "program": "The DFT code and BoltzTraP2 26.3.1", "known_error": "In our tests on six undoped semimetals at 300 K, it had the wrong sign in four, and missed the measured coefficients by 9 to 177 μV/K. In later tests with the DFT code on ScAs and WSi₂, whose bands overlap by over 1 eV, it had the right signs, and missed their small coefficients by up to 7 μV/K. Our only test on a doped crystal whose bands overlap by over 0.1 eV in r²SCAN was Cu₃SbSe₄, which is really a semiconductor, and there it missed measured coefficients by up to 340 μV/K. Our checks add no k-points between the lines that a note describes, so a value can occasionally be off by several times what they show, above all where many bands cross near an edge, as in a supercell."}, "notes": ["Each mass is that of one parabolic band with as many electrons and the same conductivity or Seebeck coefficient. Those are of the electrons alone, and count the undoped crystal's own among them.", "The values without an axis are for grains of all orientations side by side.", "While one sign of carrier conducts, the coefficient depends on how the relaxation time changes with energy, and not on its length. The second set of values has scattering in proportion to the density of states, which in doped crystals missed measurements by more, nearly always falling short, and sometimes had the wrong sign. Among undoped semimetals it had the measured sign in CoSi, NbP, NbAs, TaAs and ScAs, but on r²SCAN's bands not in Fe₂VAl.", "Doping only moves the Fermi level in the static crystal's bands, which is crude at 10²¹ per cm³. Phonon drag and polarons are left out, and whether the crystal can be so doped or so heated isn't calculated."], "caution": "Some of these results are doubtful; see the notes after them.", "values": {"net_doping_per_cm3": [1e+18, 1e+19, 1e+20, 1e+21], "seebeck_coefficient_microvolt_per_K": {"300 K": [3, 3, 0, -20], "600 K": [0, -1, -3, -27], "900 K": [-8, -8, -10, -29]}, "seebeck_coefficient_with_scattering_by_density_of_states_microvolt_per_K": {"300 K": [-3, -3, -3, 0], "600 K": [-11, -11, -10, -9], "900 K": [-21, -21, -20, -19]}, "seebeck_coefficient_by_axis_microvolt_per_K": {"a": {"300 K": [-4, -4, -6, -15], "600 K": [-8, -8, -10, -24], "900 K": [-13, -13, -15, -27]}, "c": {"300 K": [13, 12, 9, -27], "600 K": [10, 10, 6, -33], "900 K": [-1, -1, -4, -32]}}, "conductivity_over_relaxation_time_1e18_per_ohm_m_s": {"300 K": [110, 110, 110, 120], "600 K": [110, 110, 110, 130], "900 K": [120, 120, 120, 140]}, "conductivity_over_relaxation_time_by_axis_1e18_per_ohm_m_s": {"a": {"300 K": [94, 94, 95, 110], "600 K": [100, 100, 100, 120], "900 K": [110, 110, 110, 120]}, "c": {"300 K": [130, 130, 130, 150], "600 K": [140, 140, 140, 160], "900 K": [160, 160, 160, 170]}}, "undoped_seebeck_coefficient_microvolt_per_K": {"300 K": 3, "600 K": 0, "900 K": -8}, "undoped_seebeck_coefficient_with_scattering_by_density_of_states_microvolt_per_K": {"300 K": -3, "600 K": -11, "900 K": -21}, "undoped_seebeck_coefficient_by_axis_microvolt_per_K": {"a": {"300 K": -4, "600 K": -8, "900 K": -13}, "c": {"300 K": 13, "600 K": 10, "900 K": -1}}, "undoped_conductivity_over_relaxation_time_1e18_per_ohm_m_s": {"300 K": 110, "600 K": 110, "900 K": 120}, "undoped_conductivity_over_relaxation_time_by_axis_1e18_per_ohm_m_s": {"a": {"300 K": 94, "600 K": 100, "900 K": 110}, "c": {"300 K": 130, "600 K": 140, "900 K": 160}}, "undoped_carriers_of_each_sign_per_cm3": {"300 K": 4.5e+20, "600 K": 5.5e+20, "900 K": 7e+20}, "fermi_level_above_the_conduction_band_bottom_eV": {"300 K": [0.29, 0.29, 0.31, 0.41], "600 K": [0.3, 0.3, 0.31, 0.41], "900 K": [0.3, 0.3, 0.31, 0.4]}, "conductivity_mass_in_electron_masses": {"300 K": [0.22, 0.22, 0.22, 0.27], "600 K": [0.24, 0.24, 0.24, 0.3], "900 K": [0.28, 0.28, 0.28, 0.33]}, "seebeck_mass_in_electron_masses": {"300 K": [0.9, 0.9, 0.94, 1.2], "600 K": [0.95, 0.95, 0.97, 1.1], "900 K": [0.99, 0.99, 1.0, 1.1]}, "highest_power_factor_over_relaxation_time_1e10_W_per_m_K2_s": {"300 K": 4.9, "600 K": 9.7, "900 K": 12}, "doping_at_that_power_factor_per_cm3": {"300 K": 1e+21, "600 K": 1e+21, "900 K": 1e+21}, "seebeck_coefficient_at_that_power_factor_microvolt_per_K": {"300 K": -20, "600 K": -27, "900 K": -29}, "overlap_of_these_bands_eV": 0.52}, "structure": {"cell": {"a": 5.612, "c": 13.825}, "sites": [["Pt", "12k", 0.1657, 0.3314, 0.0905], ["In", "2b", 0, 0, 0.25], ["In", "2c", "1/3", "2/3", 0.25], ["In", "4f", "1/3", "2/3", 0.5823]], "relaxed_in": "r²SCAN", "starting_structure": "a calculated one from the Materials Project"}, "ground_state": {"method": "r²SCAN", "program": "dft", "energy_above_hull_meV_per_atom": 0, "magnetic_order": "none"}, "notes_on_the_results": {"notes": ["The undoped crystal's own electrons and holes change the coefficient by 10 μV/K or more up to 10²¹ per cm³ at 300 K, up to 10²¹ at 600 K and up to 10²¹ at 900 K, and the second set's often at heavier doping and lower temperature too. Those values, of which some even have their sign reversed, hang on the overlap, and on giving electrons and holes the same relaxation time.", "The bands have an overlap of 0.52 eV, against an overlap of 0.77 eV without spin–orbit coupling. A narrow gap or an overlap can change much with the method, and these results with it.", "The sums count the calculated bands' states within 1.2 eV of the band edges, with BoltzTraP2's limit on the Fermi function's argument (fd._FD_XMAX) set to 60. For the second set, our script finds the mean squared velocity at each energy in bins of 0.005 meV, on up to eight randomly shifted k-meshes.", "BoltzTraP2 interpolated the bands from 1,857 k-points that symmetry leaves distinct, and misses further points in and around the overlap by about 5 meV. The crystal's lattice planes lie up to 13.8 Å apart, so each k-point near a band edge was put on a line of 12 across the zone, at right angles to those planes. As a check, the sums were repeated with lines of half as many, and with a Fourier series that is smoother from one line to the next, and on a coarser mesh of the interpolated bands, each time with other random shifts. That changes the given tables of Seebeck coefficients and conductivities by 3% or less, with a coefficient's size taken as at least 86 μV/K and at most 500.", "If the real crystal has a gap, even HSE06 may leave it too narrow or closed, since the structure was relaxed without one, which can move the bonds that set it.", "The undoped values hang on the overlap, and the coefficient above all on the assumption that electrons and holes have the same relaxation time. At 300 K the two sets disagree even in its sign, so the bands alone don't settle it.", "The highest power factor is sought among the dopings of 10¹⁷ to 10²¹ per cm³ that give the coefficient the carriers' own sign, and leave the Fermi level within 0.5 eV of the overlap. At 300, 600 and 900 K it is still rising at one of those limits. At 300, 600 and 900 K its coefficient is under 100 μV/K in size, so the carriers' own conduction of heat would leave a poor thermoelectric."]}, "run_times": {"this_property": ["r²SCAN+SOC single point with band energies, 7 runs (20 atoms, 192 k-points): from 23 s (bands at 16 k-points) to 2.5 min (bands at 84 k-points) on 16 vCPUs, summing to 12 min.", "r²SCAN+SOC single point with band energies, 10 runs (20 atoms, 192 k-points): from 2.3 min to 12 min (both of those: bands at 126 k-points) on 16 vCPUs (Intel Xeon), summing to 47 min.", "BoltzTraP2, band interpolation and Boltzmann transport, 4 runs (20 atoms, 22 bands): from 53 s (1,605 irreducible k-points) to 2.0 min (1,857 irreducible k-points) on 4 vCPUs, summing to 5.2 min.", "Together these used 16 vCPU-hours."]}}